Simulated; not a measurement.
{"formula": "AgCoF4", "space_group": "C2/m", "property": "relaxed structure and formation energy", "method": {"name": "r²SCAN+U (U = 2.3 eV on Co)", "program": "dft", "known_error": "On oxides and halides with a U in our tests, it missed measured formation enthalpies by 0.03 eV per atom and volumes by 1% on average. Its competing phases and elements may have used any of our builds. Put on one zero, their energies agreed within 0.13 meV per atom in nine of ten, but about one magnetic run in fifty ended in another state."}, "notes": ["The hull is built from a list of measured and predicted phases of these elements, in the same method. Most of those were relaxed by a learned potential and then loosely by DFT, which in a few left the potential's cell as it was.", "The energies of the metals with a U, and of O₂, F₂ and Cl₂, each have a shift that is fitted to measured formation enthalpies.", "In our tests on fluorides of Cr and Co, the method favoured the metal's higher valence by about 0.2 eV per metal atom, which bears on the energy above the hull.", "A label such as F1 counts that element's sites, in the structure's order.", "The formation energy is relative to fcc Ag, Co's fitted energy and F₂'s fitted energy.", "Its gap is called direct or indirect in the zone of the magnetic cell, which is twice as large as the crystal's primitive cell and folds its bands.", "In our tests on five chlorides and bromides, the gap in r²SCAN with a U was up to 1.5 eV too narrow. We have tested no fluoride, whose gap may be several eV too narrow.", "r²SCAN+U can choose the wrong magnetic order, or give one to a crystal that really has none."], "caution": "Some of these results are doubtful; see the notes after them.", "structure": {"cell": {"a": 11.753, "b": 3.894, "c": 8.283, "beta": 120.92}, "sites": [["Ag", "4i", 0.1544, -0.5, 0.11], ["Co", "4i", -0.0072, 0, 0.6804], ["F", "4i", 0.1439, 0, 0.2767], ["F", "4i", 0.1378, 0, 0.9327], ["F", "4i", 0.1207, 0, 0.601], ["F", "4i", 0.5055, 0, 0.3097]], "relaxed_in": "r²SCAN+U (U = 2.3 eV on Co)", "before_relaxation": {"source": "a calculated one from the Alexandria database", "space_group": "C2/m", "cell": {"a": 14.595, "b": 3.955, "c": 7.21, "beta": 107.03}, "sites": [["Ag", "4i", 0.1859, 0, 0.2615], ["Co", "4i", 0.094, 0, 0.6777], ["F", "4i", 0.0517, 0, 0.3905], ["F", "4i", 0.1078, 0, 0.9349], ["F", "4i", 0.2245, 0, 0.6599], ["F", "4i", 0.3965, 0, 0.3277]]}}, "values": {"formation_energy_eV_per_atom": -1.831, "energy_above_hull_meV_per_atom": 29, "band_gap_eV": 0.81, "gap_is_direct": false, "least_direct_gap_eV": 0.83, "density_g_per_cm3": 4.96, "volume_Å3_per_atom": 13.55, "magnetic_order": "antiferromagnetic", "kind_of_order_is_decided_in_this_method": true, "net_moment_μB_per_formula_unit": 0.0, "dimensions_of_bonding": 3, "is_polar": false, "nearest_neighbours_Å": {"Co–F": 1.81, "Ag–F": 2.39}, "neighbours": {"Ag": "6 F at 2.39 to 2.64 Å and 1 Ag at 3.11 Å [2 more F at 2.96 to 2.98 Å]", "Co": "6 F at 1.81 to 2.00 Å [CoF₆ octahedron, uneven bonds, angles 77 to 100°]", "F1": "1 Co at 1.81 Å and 2 Ag at 2.43 Å", "F2": "1 Co at 1.90 Å and 3 Ag (2 at 2.39 and 1 at 2.64 Å)", "F3": "2 Co at 1.93 and 2.00 Å (103° apart) and 1 Ag at 2.49 Å", "F4": "2 Co at 1.95 Å (176° apart)"}, "shortest_distances_of_other_pairs_Å": {"Co–Co": 3.08, "Ag–Co": 3.58}, "lowest_mixture_of_other_formulas": [{"formula": "AgF2", "space_group": "Pbca", "share_of_atoms": 0.5, "formation_energy_eV_per_atom": -1.342, "structure_is_from": "the Materials Project"}, {"formula": "CoF2", "space_group": "P4_2/mnm", "share_of_atoms": 0.5, "formation_energy_eV_per_atom": -2.363, "structure_is_from": "the Materials Project"}], "energy_above_that_mixture_meV_per_atom": 22}, "notes_on_the_results": {"notes": ["DFT reaches this structure both by itself and after a learned potential has taken the relaxation's first steps. No distortion of lower symmetry was looked for, except any that an order of spins or orbitals brings, so the crystal may be unstable against one.", "The crystal's relaxation moved far from the starting structure.", "Through its 6 F, Ag shares edges with 4 Ag and 1 Co, and corners with 5 Co. Through its 6 F, Co shares edges with 1 Ag and 1 Co, and corners with 5 Ag and 2 Co (Co–F–Co 176°).", "The crystal lies 29 meV per atom above another structure of this formula, one built by analogy with a form of AgPdF₄, in space group P2_1/c. That structure has a formation energy of −1.860 eV per atom and 12.6 Å³ per atom, and is listed with 12 atoms in its primitive cell. On its own mesh of k-points, that structure's gap is 0.6 eV in r²SCAN+U (a full calculation may find another magnetic order, and a gap that differs by about 1 eV).", "Occupations of the d shells' natural orbitals, out of 1 for each spin, with U = 2.3 eV on Co: Co, majority 1.00 × 3, 0.99 × 2 and minority 1.00, 0.30, 0.19, 0.15, 0.13.", "The electrons with a U may settle in several states, and this is the lowest that a search found in this cell. The orbitals with a U have less symmetry than the starting structure, and the atoms were free to follow."]}, "run_times": {"relaxation_and_ground_state": ["The learned potential PET-OMat, first guess at the structure, which DFT may not use (12 atoms): 9 s on 4 vCPUs (Intel Xeon).", "r²SCAN+U single point, 16 runs: from 10 s (12 atoms, 96 k-points, light settings) to 32 s (12 atoms, 64 k-points, spin-polarised) on 4 vCPUs (AMD EPYC), summing to 5.2 min.", "r²SCAN+U single point, 42 runs (spin-polarised): from 8 s (12 atoms, 196 k-points, light settings) to 92 s (24 atoms, 98 k-points, light settings) on 16 vCPUs, summing to 15 min.", "r²SCAN+U search for the lowest filling of the orbitals, 4 runs (spin-polarised, light settings): from 31 s (12 atoms, 15 k-points) to 75 s (12 atoms, 18 k-points) on 4 vCPUs (AMD EPYC), summing to 3.2 min.", "r²SCAN+U relaxation, 22 runs: from 10 s (12 atoms, 96 k-points, spin-polarised, 2 steps) to 3.0 min (12 atoms, 225 k-points, spin-polarised, 24 steps) on 16 vCPUs, summing to 18 min.", "r²SCAN+U single point, 6 runs (spin-polarised, light settings): from 30 s (12 atoms, 192 k-points) to 11 min (24 atoms, 96 k-points) on 16 vCPUs (AMD EPYC), summing to 16 min.", "r²SCAN+U relaxation, with its SCF unconverged (12 atoms, 225 k-points, spin-polarised): 3.8 min on 16 vCPUs (AMD EPYC).", "r²SCAN+U relaxation (12 atoms, 225 k-points, spin-polarised, 2 steps): 16 min on 16 vCPUs (AMD EPYC).", "r²SCAN+U single point with band energies, 2 runs (24 atoms, 120 k-points, spin-polarised): 36 s (bands at 60 k-points) and 67 s (bands at 239 k-points) on 16 vCPUs (AMD EPYC).", "Together these used 20 vCPU-hours."]}}